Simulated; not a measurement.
{"series": "dissociative adsorption, as the crystal changes (reaction: NH₃(g) → NH₂* + H*; face: (001)-2×1; cover of the other sites: none; site: neighbouring atoms of two dimers in one row)", "what_changes": "the crystal", "about": "These values are gathered from the members' own records, and the series may have further members that aren't given here. A pair of members is compared in the methods that have both. The methods disagree on it if two put it in opposite orders, each by more than any stated margin, and it's otherwise too close to tell if one is within that margin. Signs are counted likewise. A percentage is null where the mean size is within the margin. Agreement between methods doesn't show that they're right.", "quantities": [{"quantity": "the barrier from the lowest earlier minimum on the surface to the saddle, in eV", "methods_and_checks": ["Plane-wave PAW DFT on slabs in the DFT code, with no zero-point terms. A learned potential proposed the structures, r²SCAN+rVV10 converged them, and any other method is a single point on those. This sort of step missed our check against measurements. Against 3 measured activation energies of hydrides' and HCl's sticking on Si(001) and Ge(001), with zero-point terms added and the lowest of our mechanisms for each, r²SCAN+rVV10 was off by 0.33 eV on average (98% of their mean size), and too low in each. On the same structures the error was 0.26 eV (77%) in HSE06-D3(BJ), 0.21 eV (62%) in rev-vdW-DF2, 0.19 eV (57%) in RPBE. An apparent activation energy of sticking is only a rough measure of the saddle's energy from the gas. RPBE has no dispersion term, so can put a state that dispersion binds, as it does a large adsorbed molecule, far too high. The methods' agreement is therefore also counted without it."], "members": [{"member": "Ge, at neighbouring atoms of two dimers in one row (bare Ge and bare Ge)", "r²SCAN+rVV10": 1.28, "HSE06-D3(BJ)": 1.44, "rev-vdW-DF2": 1.26, "RPBE": 1.32}, {"member": "Si, at neighbouring atoms of two dimers in one row (bare Si and bare Si)", "note": "Its own record lists a doubt.", "r²SCAN+rVV10": 0.88, "HSE06-D3(BJ)": 1.05, "rev-vdW-DF2": 0.82, "RPBE": 0.89}], "agreement": {"margin": 0.03, "all methods but RPBE": {"on_each_member's_sign": {"agree": 2, "disagree": 0}, "on_each_pair's_order": {"agree": 1, "disagree": 0}}, "all methods": {"on_each_member's_sign": {"agree": 2, "disagree": 0}, "on_each_pair's_order": {"agree": 1, "disagree": 0}}, "HSE06-D3(BJ) against r²SCAN+rVV10": {"on_each_member's_sign": {"agree": 2, "disagree": 0}, "on_each_pair's_order": {"agree": 1, "disagree": 0}, "mean_difference": 0.165, "mean_absolute_difference_as_percent_of_the_mean_size": 15.3, "mean_absolute_difference_in_changes_between_members_as_percent_of_their_mean_size": 2.5}, "rev-vdW-DF2 against r²SCAN+rVV10": {"on_each_member's_sign": {"agree": 2, "disagree": 0}, "on_each_pair's_order": {"agree": 1, "disagree": 0}, "mean_difference": -0.04, "mean_absolute_difference_as_percent_of_the_mean_size": 3.7, "mean_absolute_difference_in_changes_between_members_as_percent_of_their_mean_size": 10.0}, "RPBE against r²SCAN+rVV10": {"on_each_member's_sign": {"agree": 2, "disagree": 0}, "on_each_pair's_order": {"agree": 1, "disagree": 0}, "mean_difference": 0.025, "mean_absolute_difference_as_percent_of_the_mean_size": 2.3, "mean_absolute_difference_in_changes_between_members_as_percent_of_their_mean_size": 7.5}}}, {"quantity": "the largest rise on the whole way from the reactants to the products, any desorption included, in eV", "methods_and_checks": ["Plane-wave PAW DFT on slabs in the DFT code, with no zero-point terms. A learned potential proposed the structures, r²SCAN+rVV10 converged them, and any other method is a single point on those. This sort of step missed our check against measurements. Against 3 measured activation energies of hydrides' and HCl's sticking on Si(001) and Ge(001), with zero-point terms added and the lowest of our mechanisms for each, r²SCAN+rVV10 was off by 0.33 eV on average (98% of their mean size), and too low in each. On the same structures the error was 0.26 eV (77%) in HSE06-D3(BJ), 0.21 eV (62%) in rev-vdW-DF2, 0.19 eV (57%) in RPBE. An apparent activation energy of sticking is only a rough measure of the saddle's energy from the gas. RPBE has no dispersion term, so can put a state that dispersion binds, as it does a large adsorbed molecule, far too high. The methods' agreement is therefore also counted without it."], "members": [{"member": "Ge, at neighbouring atoms of two dimers in one row (bare Ge and bare Ge)", "r²SCAN+rVV10": 1.28, "HSE06-D3(BJ)": 1.44, "rev-vdW-DF2": 1.26, "RPBE": 1.32}, {"member": "Si, at neighbouring atoms of two dimers in one row (bare Si and bare Si)", "note": "Its own record lists a doubt.", "r²SCAN+rVV10": 0.88, "HSE06-D3(BJ)": 1.05, "rev-vdW-DF2": 0.82, "RPBE": 0.89}], "agreement": {"margin": 0.03, "all methods but RPBE": {"on_each_member's_sign": {"agree": 2, "disagree": 0}, "on_each_pair's_order": {"agree": 1, "disagree": 0}}, "all methods": {"on_each_member's_sign": {"agree": 2, "disagree": 0}, "on_each_pair's_order": {"agree": 1, "disagree": 0}}, "HSE06-D3(BJ) against r²SCAN+rVV10": {"on_each_member's_sign": {"agree": 2, "disagree": 0}, "on_each_pair's_order": {"agree": 1, "disagree": 0}, "mean_difference": 0.165, "mean_absolute_difference_as_percent_of_the_mean_size": 15.3, "mean_absolute_difference_in_changes_between_members_as_percent_of_their_mean_size": 2.5}, "rev-vdW-DF2 against r²SCAN+rVV10": {"on_each_member's_sign": {"agree": 2, "disagree": 0}, "on_each_pair's_order": {"agree": 1, "disagree": 0}, "mean_difference": -0.04, "mean_absolute_difference_as_percent_of_the_mean_size": 3.7, "mean_absolute_difference_in_changes_between_members_as_percent_of_their_mean_size": 10.0}, "RPBE against r²SCAN+rVV10": {"on_each_member's_sign": {"agree": 2, "disagree": 0}, "on_each_pair's_order": {"agree": 1, "disagree": 0}, "mean_difference": 0.025, "mean_absolute_difference_as_percent_of_the_mean_size": 2.3, "mean_absolute_difference_in_changes_between_members_as_percent_of_their_mean_size": 7.5}}}, {"quantity": "the saddle's energy from the gas, in eV", "methods_and_checks": ["Plane-wave PAW DFT on slabs in the DFT code, with no zero-point terms. A learned potential proposed the structures, r²SCAN+rVV10 converged them, and any other method is a single point on those. This sort of step missed our check against measurements. Against 3 measured activation energies of hydrides' and HCl's sticking on Si(001) and Ge(001), with zero-point terms added and the lowest of our mechanisms for each, r²SCAN+rVV10 was off by 0.33 eV on average (98% of their mean size), and too low in each. On the same structures the error was 0.26 eV (77%) in HSE06-D3(BJ), 0.21 eV (62%) in rev-vdW-DF2, 0.19 eV (57%) in RPBE. An apparent activation energy of sticking is only a rough measure of the saddle's energy from the gas. RPBE has no dispersion term, so can put a state that dispersion binds, as it does a large adsorbed molecule, far too high. The methods' agreement is therefore also counted without it."], "members": [{"member": "Ge, at neighbouring atoms of two dimers in one row (bare Ge and bare Ge)", "r²SCAN+rVV10": 0.05, "HSE06-D3(BJ)": 0.25, "rev-vdW-DF2": 0.25, "RPBE": 0.66}, {"member": "Si, at neighbouring atoms of two dimers in one row (bare Si and bare Si)", "note": "Its own record lists a doubt.", "r²SCAN+rVV10": -0.77, "HSE06-D3(BJ)": -0.61, "rev-vdW-DF2": -0.65, "RPBE": -0.2}], "agreement": {"margin": 0.03, "all methods but RPBE": {"on_each_member's_sign": {"agree": 2, "disagree": 0}, "on_each_pair's_order": {"agree": 1, "disagree": 0}}, "all methods": {"on_each_member's_sign": {"agree": 2, "disagree": 0}, "on_each_pair's_order": {"agree": 1, "disagree": 0}}, "HSE06-D3(BJ) against r²SCAN+rVV10": {"on_each_member's_sign": {"agree": 2, "disagree": 0}, "on_each_pair's_order": {"agree": 1, "disagree": 0}, "mean_difference": 0.18, "mean_absolute_difference_as_percent_of_the_mean_size": 43.9, "mean_absolute_difference_in_changes_between_members_as_percent_of_their_mean_size": 4.9}, "rev-vdW-DF2 against r²SCAN+rVV10": {"on_each_member's_sign": {"agree": 2, "disagree": 0}, "on_each_pair's_order": {"agree": 1, "disagree": 0}, "mean_difference": 0.16, "mean_absolute_difference_as_percent_of_the_mean_size": 39.0, "mean_absolute_difference_in_changes_between_members_as_percent_of_their_mean_size": 9.8}, "RPBE against r²SCAN+rVV10": {"on_each_member's_sign": {"agree": 2, "disagree": 0}, "on_each_pair's_order": {"agree": 1, "disagree": 0}, "mean_difference": 0.59, "mean_absolute_difference_as_percent_of_the_mean_size": 143.9, "mean_absolute_difference_in_changes_between_members_as_percent_of_their_mean_size": 4.9}}}, {"quantity": "the adsorption energy, in eV", "methods_and_checks": ["Plane-wave PAW DFT on slabs in the DFT code, with no zero-point terms. A learned potential proposed the structures, r²SCAN+rVV10 converged them, and any other method is a single point on those. This sort of step missed our check against measurements. Against 3 measured activation energies of hydrides' and HCl's sticking on Si(001) and Ge(001), with zero-point terms added and the lowest of our mechanisms for each, r²SCAN+rVV10 was off by 0.33 eV on average (98% of their mean size), and too low in each. On the same structures the error was 0.26 eV (77%) in HSE06-D3(BJ), 0.21 eV (62%) in rev-vdW-DF2, 0.19 eV (57%) in RPBE. An apparent activation energy of sticking is only a rough measure of the saddle's energy from the gas. RPBE has no dispersion term, so can put a state that dispersion binds, as it does a large adsorbed molecule, far too high. The methods' agreement is therefore also counted without it."], "members": [{"member": "Ge, at neighbouring atoms of two dimers in one row (bare Ge and bare Ge)", "r²SCAN+rVV10": -1.23, "HSE06-D3(BJ)": -1.2, "rev-vdW-DF2": -1.01, "RPBE": -0.65}, {"member": "Si, at neighbouring atoms of two dimers in one row (bare Si and bare Si)", "note": "Its own record lists a doubt.", "r²SCAN+rVV10": -1.66, "HSE06-D3(BJ)": -1.65, "rev-vdW-DF2": -1.47, "RPBE": -1.09}], "agreement": {"margin": 0.03, "all methods but RPBE": {"on_each_member's_sign": {"agree": 2, "disagree": 0}, "on_each_pair's_order": {"agree": 1, "disagree": 0}}, "all methods": {"on_each_member's_sign": {"agree": 2, "disagree": 0}, "on_each_pair's_order": {"agree": 1, "disagree": 0}}, "HSE06-D3(BJ) against r²SCAN+rVV10": {"on_each_member's_sign": {"agree": 2, "disagree": 0}, "on_each_pair's_order": {"agree": 1, "disagree": 0}, "mean_difference": 0.02, "mean_absolute_difference_as_percent_of_the_mean_size": 1.4, "mean_absolute_difference_in_changes_between_members_as_percent_of_their_mean_size": 4.7}, "rev-vdW-DF2 against r²SCAN+rVV10": {"on_each_member's_sign": {"agree": 2, "disagree": 0}, "on_each_pair's_order": {"agree": 1, "disagree": 0}, "mean_difference": 0.205, "mean_absolute_difference_as_percent_of_the_mean_size": 14.2, "mean_absolute_difference_in_changes_between_members_as_percent_of_their_mean_size": 7.0}, "RPBE against r²SCAN+rVV10": {"on_each_member's_sign": {"agree": 2, "disagree": 0}, "on_each_pair's_order": {"agree": 1, "disagree": 0}, "mean_difference": 0.575, "mean_absolute_difference_as_percent_of_the_mean_size": 39.8, "mean_absolute_difference_in_changes_between_members_as_percent_of_their_mean_size": 2.3}}}, {"quantity": "the reaction energy, in eV", "methods_and_checks": ["Plane-wave PAW DFT on slabs in the DFT code, with no zero-point terms. A learned potential proposed the structures, r²SCAN+rVV10 converged them, and any other method is a single point on those. This sort of step missed our check against measurements. Against 3 measured activation energies of hydrides' and HCl's sticking on Si(001) and Ge(001), with zero-point terms added and the lowest of our mechanisms for each, r²SCAN+rVV10 was off by 0.33 eV on average (98% of their mean size), and too low in each. On the same structures the error was 0.26 eV (77%) in HSE06-D3(BJ), 0.21 eV (62%) in rev-vdW-DF2, 0.19 eV (57%) in RPBE. An apparent activation energy of sticking is only a rough measure of the saddle's energy from the gas. RPBE has no dispersion term, so can put a state that dispersion binds, as it does a large adsorbed molecule, far too high. The methods' agreement is therefore also counted without it."], "members": [{"member": "Ge, at neighbouring atoms of two dimers in one row (bare Ge and bare Ge)", "r²SCAN+rVV10": -0.82, "HSE06-D3(BJ)": -0.69, "rev-vdW-DF2": -0.48, "RPBE": -0.14}, {"member": "Si, at neighbouring atoms of two dimers in one row (bare Si and bare Si)", "note": "Its own record lists a doubt.", "r²SCAN+rVV10": -2.2, "HSE06-D3(BJ)": -2.03, "rev-vdW-DF2": -1.75, "RPBE": -1.38}], "agreement": {"margin": 0.03, "all methods but RPBE": {"on_each_member's_sign": {"agree": 2, "disagree": 0}, "on_each_pair's_order": {"agree": 1, "disagree": 0}}, "all methods": {"on_each_member's_sign": {"agree": 2, "disagree": 0}, "on_each_pair's_order": {"agree": 1, "disagree": 0}}, "HSE06-D3(BJ) against r²SCAN+rVV10": {"on_each_member's_sign": {"agree": 2, "disagree": 0}, "on_each_pair's_order": {"agree": 1, "disagree": 0}, "mean_difference": 0.15, "mean_absolute_difference_as_percent_of_the_mean_size": 9.9, "mean_absolute_difference_in_changes_between_members_as_percent_of_their_mean_size": 2.9}, "rev-vdW-DF2 against r²SCAN+rVV10": {"on_each_member's_sign": {"agree": 2, "disagree": 0}, "on_each_pair's_order": {"agree": 1, "disagree": 0}, "mean_difference": 0.395, "mean_absolute_difference_as_percent_of_the_mean_size": 26.2, "mean_absolute_difference_in_changes_between_members_as_percent_of_their_mean_size": 8.0}, "RPBE against r²SCAN+rVV10": {"on_each_member's_sign": {"agree": 2, "disagree": 0}, "on_each_pair's_order": {"agree": 1, "disagree": 0}, "mean_difference": 0.75, "mean_absolute_difference_as_percent_of_the_mean_size": 49.7, "mean_absolute_difference_in_changes_between_members_as_percent_of_their_mean_size": 10.1}}}]}